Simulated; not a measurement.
{"formula": "Y2RhZn2", "space_group": "C2/c", "property": "Bader charges", "method": {"name": "r²SCAN, with Bader's analysis of the density", "program": "our DFT code", "known_error": "In our tests on over 100 crystals, our DFT code's and VASP's mean charges of an element differed by 0.01 e in the median, and by about 0.3 e at most, in perchlorates, where our DFT code's match a calculation with all the electrons."}, "notes": ["A Bader charge is not an oxidation state: in a salt it's usually smaller, and in an alloy it also counts how the atoms share the space.", "Our own script averages the atoms' charges, and gives any maximum of the density on a bond between two like atoms of a non-metal or metalloid to those atoms.", "Electrons between the atoms, as in an electride, count as an atom's unless the density has a maximum there."], "structure": {"cell": {"a": 10.33, "b": 6.004, "c": 7.01, "beta": 109.42}, "sites": [["Y", "8f", 0.1598, 0.0902, 0.144], ["Rh", "4e", 0, 0.7419, 0.25], ["Zn", "8f", 0.096, 0.388, 0.4618]], "relaxed_in": "r²SCAN", "starting_structure": "a calculated one from the Alexandria database"}, "values": {"mean_charges_e": {"Y": 1.54, "Rh": -1.81, "Zn": -0.64}, "mean_basin_volumes_Å3": {"Y": 16.9, "Rh": 27.1, "Zn": 20.8}}, "ground_state": {"method": "r²SCAN", "program": "our DFT code", "energy_above_hull_meV_per_atom": 80, "magnetic_order": "none"}, "run_times": {"this_property": ["Our DFT code, r²SCAN single point with Bader charges (10 atoms, 432 k-points): 17 s on 16 vCPUs (AMD EPYC)."]}}